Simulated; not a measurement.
{"formula": "AgHg2AlTe4", "space_group": "I-42m", "property": "quasiparticle band gap", "method": {"name": "G₀W₀ from r²SCAN, without phonons or spin–orbit coupling, but for the values that name the coupling", "program": "dft", "known_error": "In our tests on 16 compounds of silver, whose filled d levels lie near the valence top, G₀W₀ from r²SCAN was 0.2 eV narrower than the measured gap on average."}, "notes": ["For the gap with spin–orbit coupling, each band edge is moved as the coupling moves it in r²SCAN.", "The DFT code gives the quasiparticle levels, and our own scripts extrapolate them in plane waves and k-points and interpolate them onto a denser mesh of k-points.", "The remaining notes are on the crystal's structure and ground state.", "The ground state's two gaps alone don't show whether spin–orbit coupling has inverted the bands."], "values": {"band_gap_eV": 1.0, "gap_type": "direct", "valence_top_at": "Γ", "conduction_bottom_at": "Γ", "least_direct_gap_eV": 1.0, "numerical_error_eV": 0.07, "quasiparticle_weight_at_valence_top": 0.74, "quasiparticle_weight_at_conduction_bottom": 0.76, "gap_between_the_same_states_in_r²SCAN_eV": 0.56, "gap_between_the_same_states_with_bare_exchange_eV": 5.6, "band_gap_with_spin_orbit_eV": 0.79, "least_direct_gap_with_spin_orbit_eV": 0.79}, "structure": {"cell": {"a": 6.433, "c": 12.531}, "sites": [["Ag", "2a", 0, 0, 0], ["Hg", "4d", 0, 0.5, 0.25], ["Al", "2b", 0, 0, 0.5], ["Te", "8i", 0.2401, 0.2401, 0.3834]], "relaxed_in": "r²SCAN+rVV10", "starting_structure": "a calculated one from the Alexandria database"}, "ground_state": {"method": "r²SCAN+rVV10", "program": "dft", "energy_above_hull_meV_per_atom": 2, "band_gap_eV": 0.54, "band_gap_with_spin_orbit_eV": 0.33, "magnetic_order": "none"}, "notes_on_the_results": {"notes": ["G₀W₀ starts from r²SCAN without rVV10, whose gap on this structure is 0.56 eV.", "On 64 k-points, with the screening and the empty bands cut off at 100 eV, G₀W₀'s gap is an unconverged 0.92 eV. Extrapolating the mesh, from 32 and 64 points, changes that by +0.06 eV. Extrapolating the basis, by runs with harder PAW files and cutoffs of up to 260 eV on a coarser mesh, and by a remainder that is fitted to higher cutoffs in small cells, changes it by +0.01 eV. The numerical error is about ±0.07 eV, mostly from the k-mesh.", "With the coupling, r²SCAN's least direct gap is 0.35 eV. Its bands are taken not to be inverted, since the states on the gap's two sides don't exchange their weights on the elements."]}, "run_times": {"this_property": ["G₀W₀@r²SCAN quasiparticle energies with their ground state, 3 runs (8 atoms): from 20 s (32 k-points, 652 bands, 100 eV screening cutoff) to 45 s (4 k-points, 2,536 bands, 260 eV screening cutoff) on 16 vCPUs (AMD EPYC), summing to 1.8 min.", "G₀W₀@r²SCAN quasiparticle energies with their ground state, 3 runs (8 atoms, 4 k-points): from 11 s (652 bands, 100 eV screening cutoff) to 45 s (1,315 bands, 165 eV screening cutoff) on 4 vCPUs (AMD EPYC), summing to 79 s.", "r²SCAN+rVV10 single point with band energies (8 atoms, 5×5×5 k-mesh, bands at 8 k-points): 14 s on 4 vCPUs (Intel Xeon 6975P-C).", "r²SCAN single point, 2 runs (8 atoms): 5 s (32 k-points) and 15 s (147 k-points) on 4 vCPUs (AMD EPYC).", "r²SCAN single point with band energies, 3 runs (8 atoms): from 15 s (5×5×5 k-mesh, bands at 3 k-points) to 24 s (5×5×5 k-mesh, bands at 61 k-points) on 4 vCPUs, summing to 55 s.", "r²SCAN+SOC single point with band energies, 2 runs (8 atoms, 75 k-points): 11 s (with a search for the band edges over many further k-points) and 12 s (bands at 8 k-points) on 16 vCPUs (AMD EPYC).", "Together these used 46 vCPU-minutes."]}}